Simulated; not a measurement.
{"formula": "CsKSiOSe2", "space_group": "P-1", "property": "relaxed structure and formation energy", "method": {"name": "r²SCAN+rVV10", "program": "dft"}, "notes": ["The hull is built from a list of measured and predicted phases of these elements, in the same method. Most of those were relaxed by a learned potential and then loosely by DFT, which in a few left the potential's cell as it was.", "A label such as Se1 counts that element's sites, in the structure's order.", "Our list of phases has no other structure of this formula, so none was compared.", "The gap in r²SCAN+rVV10 is typically 20 to 30% too narrow, by our tests."], "caution": "Some of these results are doubtful; see the notes after them.", "values": {"formation_energy_eV_per_atom": -1.689, "energy_above_hull_meV_per_atom": 42, "cohesive_energy_eV_per_atom": 4.15, "band_gap_eV": 3.14, "gap_is_direct": false, "least_direct_gap_eV": 3.45, "density_g_per_cm3": 3.56, "volume_Å3_per_atom": 29.1, "magnetic_order": "none", "dimensions_of_bonding": 3, "is_polar": false, "nearest_neighbours_Å": {"Si–O": 1.71, "Si–Se": 2.21, "K–O": 2.63, "Cs–O": 3.18}, "neighbours": {"Cs": "1 O at 3.18 Å, 7 Se at 3.61 to 4.04 Å, 2 K at 4.02 and 4.04 Å and 4 Si at 4.06 to 4.17 Å [1 more Se at 4.70 Å]", "K": "1 O at 2.63 Å and 4 Se at 3.27 to 3.39 Å [1 more Se at 4.04 Å]", "Si": "2 O at 1.71 Å (88° apart) and 2 Se at 2.21 Å [SiO₂Se₂, with angles of 88, 111, 112 and 118°]", "O": "2 Si at 1.71 Å (92° apart), 1 K at 2.63 Å and 1 Cs at 3.18 Å", "Se1": "1 Si at 2.21 Å, 2 K at 3.36 and 3.39 Å and 4 Cs at 3.66 to 4.04 Å", "Se2": "1 Si at 2.21 Å, 2 K at 3.27 and 3.30 Å and 3 Cs (1 at 3.61, 1 at 3.71 and 1 at 3.79 Å)"}, "shortest_distances_of_other_pairs_Å": {"Si–Si": 2.46, "K–K": 3.75, "K–Si": 3.77}, "lowest_mixture_of_other_formulas": [{"formula": "Cs4SiSe4", "space_group": "P-43n", "share_of_atoms": 0.375, "formation_energy_eV_per_atom": -1.307, "structure_is_from": "the Materials Project"}, {"formula": "K4SiSe4", "space_group": "P-43n", "share_of_atoms": 0.375, "formation_energy_eV_per_atom": -1.272, "structure_is_by_analogy": true}, {"formula": "SiO2", "space_group": "P3_221", "share_of_atoms": 0.25, "formation_energy_eV_per_atom": -3.055, "structure_is_from": "the Materials Project"}], "energy_above_that_mixture_meV_per_atom": 42}, "structure": {"cell": {"a": 7.274, "b": 6.902, "c": 7.382, "alpha": 79.94, "beta": 77.35, "gamma": 76.98}, "sites": [["Cs", "2i", 0.1256, 0.1901, 0.1657], ["K", "2i", 0.3414, 0.6078, 0.3234], ["Si", "2i", 0.3725, 0.0125, 0.6399], ["O", "2i", 0.4062, 0.9257, 0.4301], ["Se", "2i", 0.1407, 0.2822, 0.6591], ["Se", "2i", 0.3673, 0.7673, 0.8765]], "relaxed_in": "r²SCAN+rVV10", "before_relaxation": {"source": "a calculated one from the Open Quantum Materials Database", "space_group": "P-1", "cell": {"a": 7.016, "b": 7.813, "c": 8.457, "alpha": 71.12, "beta": 66.04, "gamma": 63.59}, "sites": [["Cs", "2i", 0.0596, 0.1776, 0.1799], ["K", "2i", 0.3242, 0.5749, 0.2958], ["Si", "2i", 0.4064, 0.0406, 0.6488], ["O", "2i", 0.3327, 0.9898, 0.5028], ["Se", "2i", 0.2138, 0.3447, 0.7022], ["Se", "2i", 0.4143, 0.8109, 0.8894]]}}, "notes_on_the_results": {"notes": ["DFT reaches this structure both by itself and after a learned potential has taken the relaxation's first steps. No distortion of lower symmetry was looked for, except any that an order of spins or orbitals brings, so the crystal may be unstable against one.", "The crystal's relaxation moved far from the starting structure.", "Through its 2 O and 2 Se, Si shares an edge with 1 Si. That count leaves out Cs and K.", "The formation energy is relative to bcc Cs, bcc K, diamond Si, O₂ molecules and trigonal Se.", "No moments survive from a start with parallel spins.", "The band gap is indirect, from the zone-boundary point k = (0, 0.5, 0) to Γ. The least direct gap lies at Γ. Here k is in the reciprocal axes of the conventional cell."], "on_the_method": {"known_error": "On compounds with a large volume per atom in our tests, it missed measured formation enthalpies by 0.06 eV per atom and volumes by 1.7% on average. Its competing phases and elements may have used any of our builds. Put on one zero, their energies agreed within 0.13 meV per atom in nine of ten, but about one magnetic run in fifty ended in another state."}}, "run_times": {"relaxation_and_ground_state": ["The learned potential PET-MAD, first guess at the structure, which DFT may not use (12 atoms): 20 s on 4 vCPUs (AMD EPYC).", "r²SCAN+rVV10 single point, 3 runs (12 atoms): from 10 s (30 k-points, spin-polarised) to 19 s (140 k-points) on 16 vCPUs (Intel Xeon), summing to 48 s.", "r²SCAN+rVV10 relaxation, 3 runs (12 atoms): from 8 s (3×3×3 k-mesh, 2 steps) to 24 s (3×3×3 k-mesh, 11 steps) on 16 vCPUs (Intel Xeon), summing to 43 s.", "r²SCAN+rVV10 single point with band energies, 3 runs (12 atoms, 36 k-points): from 11 s (bands at 15 k-points) to 21 s (bands at 131 k-points) on 16 vCPUs (Intel Xeon), summing to 45 s.", "Together these used 38 vCPU-minutes."]}}